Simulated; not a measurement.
{"formula": "MgSiP2", "space_group": "Pna2_1", "property": "point defect", "of": {"defect": "Si on P's site", "site": ["P", "4a", 0.1029, 0.1458, 0.3997]}, "method": {"name": "HSE06 supercell at one k-point, with the atoms held where r²SCAN left them after a search in PBEsol, and corrected for its size", "program": "VASP 6.6.1, with our DFT code for the band gap and the permittivities, and pydefect 0.10.1 for the correction"}, "notes": ["Only the nearest neighbours are listed, so longer bonds may be left out.", "The remaining notes are on the crystal's structure and ground state.", "The gap in r²SCAN is typically 20 to 30% too narrow, by our tests."], "caution": "Some of these results are doubtful; see the notes after them.", "structure": {"cell": {"a": 6.574, "b": 8.04, "c": 6.349}, "sites": [["Mg", "4a", 0.0881, 0.1205, 0], ["Si", "4a", 0.0694, 0.626, 0.0038], ["P", "4a", 0.0524, 0.6072, 0.3593], ["P", "4a", 0.1029, 0.1458, 0.3997]], "relaxed_in": "r²SCAN", "starting_structure": "a calculated one from the Alexandria database"}, "values": {"host_band_gap_eV": 2.54, "stable_charges": [1, 0, -1], "transition_levels": [{"charges": "+1/0", "above_valence_band_eV": 0.52, "below_conduction_band_eV": 2.02}, {"charges": "0/-1", "above_valence_band_eV": 1.13, "below_conduction_band_eV": 1.41}]}, "ground_state": {"method": "r²SCAN", "program": "our DFT code", "energy_above_hull_meV_per_atom": 0, "magnetic_order": "none"}, "notes_on_the_results": {"notes": ["Charges from +1 to −1 were calculated, in a supercell of 64 atoms whose images lie 12.2 Å apart. There, at one mean-value k-point, away from Γ, VASP relaxed ten defect structures with PBEsol, and then, with r²SCAN, the best at each charge that the defect held. A relaxation stops, often at its first step in the second functional, once it is predicted to gain under 4 meV more in the first or 8 meV in the second, and that gain is counted. One that runs out of steps may have up to 50 meV left. The size correction (after Kumagai and Oba) uses a static permittivity of 9.7 to 10.4 by axis. Of two sites it is on the one that is lowest at a charge of −1, by 0.06 eV in PBEsol. Its other charges were started only there, and on another site its levels may differ.", "VASP then ran HSE06 on four of the defect's structures and on the perfect cell, with the atoms held. Those are the states that were stable in r²SCAN or might become so, and the hybrid hasn't tested any other charge. The valence-band top is the perfect cell's highest level, moved by r²SCAN's step from its k-point to the true top, and the gap of 2.5 eV is HSE06's by our DFT code.", "As the Fermi level rises through the gap, the defect's charge goes from +1 to 0, then −1. (+1/0) lies 0.52 eV above the valence-band top and 2.02 eV below the conduction-band bottom. (0/−1) lies 1.13 eV above the valence-band top and 1.41 eV below the conduction-band bottom.", "Counting from the valence-band top, the study from r²SCAN's energies, in the same gap, has (+1/0) at 0.48 eV; (0/−1) at 1.18 eV.", "At a charge of −1, it has 2 Si at 2.29 Å and 2 Mg at 2.57 Å, where P had 2 Si at 2.26 Å and 2 Mg at 2.56 Å. At a charge of 0, with one unpaired electron and 56% of the atoms' spin on one Si, it has 2 Si at 2.32 Å and 2 Mg at 2.68 Å, where P had 2 Si at 2.26 Å and 2 Mg at 2.56 Å. At a charge of +1, it has 2 Si at 2.32 to 2.38 Å, 1 P at 2.42 Å and 1 Mg at 2.65 Å, where P had 2 Si at 2.26 Å and 2 Mg at 2.56 Å (of which 1 Mg is now 3.25 Å away), and lies 0.7 Å off the site, and one P atom has moved 0.7 Å towards the defect's site.", "HSE06 often makes so wide a gap too narrow, by a few tenths of an eV or, in the widest, by over 2 eV, so levels may lie further from one edge or both than is given, and one just inside the true gap may be missed.", "Another form of this crystal is 2 meV per atom lower, so this one may be unstable to a distortion that this supercell can't hold."], "on_the_method": {"known_error": "This sort of defect wasn't checked systematically, but donors' levels deeper than 0.1 eV were 0.3 eV from measured ones on average, and anion vacancies' 0.5 eV."}}, "run_times": {"this_property": ["Our DFT code, r²SCAN single point (16 atoms, 36 k-points): 12 s on 4 vCPUs (AMD EPYC).", "Our DFT code, HSE06 single point with band energies (16 atoms, 36 k-points, bands at 6 k-points): 2.0 min on 16 vCPUs (AMD EPYC).", "Our DFT code, r²SCAN single point with band energies (16 atoms, 64 k-points, bands at 4 k-points): 15 s on 4 vCPUs (AMD EPYC).", "Our DFT code, r²SCAN DFPT Γ-point phonons, permittivity and Born charges with their ground state (16 atoms, 48 k-points, 180-point k-mesh for the density and further k-points of its own for the field's response): 90 s on 16 vCPUs (AMD EPYC).", "pydefect, finite-size charge corrections, 19 runs: 2 to 3 s each on 4 vCPUs, summing to 39 s.", "Its runs, timed or not, include those on the perfect crystal, and the semilocal search for the defect's structures."]}}